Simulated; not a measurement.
{"formula": "CdO", "space_group": "R3m", "property": "spin–orbit splittings at the band edges", "method": {"name": "r²SCAN with spin–orbit coupling", "program": "dft", "known_error": "In our tests on 11 semiconductors with no atom heavier than tellurium, r²SCAN's split-off energies were typically 5% under the measured ones (in Carrier and Wei, arXiv:cond-mat/0403409), while its gaps are usually too narrow, and its spin splittings have had only one test against measurement (Sakano et al., arXiv:1205.3005)."}, "notes": ["The bands, and so the gap, were made self-consistent with spin–orbit coupling, with no atom moved.", "The remaining notes are on the crystal's structure and ground state.", "The gap of an oxide of Zn, Cd, In or tetravalent Sn in r²SCAN is often half the real one."], "caution": "Some of these results are doubtful; see the notes after them.", "values": {"r²SCAN_gap_without_the_coupling_eV": 0.12, "r²SCAN_gap_with_the_coupling_eV": 0.1, "valence_top_at": "Γ", "conduction_bottom_at": "Γ", "valence_spin_splitting_meV": 0, "valence_spin_splitting_coefficient_α_eV_Å": 0.38, "conduction_spin_splitting_meV": 0, "conduction_spin_splitting_coefficient_α_eV_Å": 0.23}, "measured": ["Measured on CdO (Fm-3m): optical gap 2.3 eV.", "Measured on CdO (Fm-3m): optical gap 2.5 eV (direct).", "Measured on CdO (Fm-3m): optical gap 2.5 eV."], "structure": {"cell": {"a": 3.618, "c": 25.872}, "sites": [["Cd", "3a", 0, 0, 0], ["Cd", "3a", 0, 0, 0.2219], ["Cd", "3a", 0, 0, 0.4441], ["O", "3a", 0, 0, 0.0852], ["O", "3a", 0, 0, 0.3075], ["O", "3a", 0, 0, 0.5293]], "relaxed_in": "r²SCAN", "starting_structure": "a calculated one from the Alexandria database"}, "ground_state": {"method": "r²SCAN", "program": "dft", "energy_above_hull_meV_per_atom": 84, "magnetic_order": "none"}, "notes_on_the_results": {"notes": ["r²SCAN's gap with the coupling, 0.10 eV, is well under HSE06's with spin–orbit coupling, 1.04, which can make the spin splittings many times too large.", "Without the coupling, the valence edge at Γ has three levels within 84 meV. With it, the second pair of levels there lies 43 meV lower than the first, and the third 112 meV lower. The closest fit to one threefold level has a split-off energy of 54 meV, with the reverse of the coupling's sign in p orbitals. That doesn't count as a value, since unrelated levels can fit an energy so far under their spread by chance.", "Without the coupling, the conduction edge isn't a threefold level that lies clear of the other bands, so it gets no split-off energy.", "Spins at the valence edge: the band's two branches lie within 1 meV of each other. Near Γ they part by 2αk, with a linear coefficient α of 0.38 eV Å across [0 0 1] and next to nothing along it. The two branches carry next to no spin.", "Spins at the conduction edge: the band's two branches lie within 1 meV of each other. Near Γ they part by 2αk, with a linear coefficient α of 0.23 eV Å across [0 0 1] and next to nothing along it. The spins circle round the point at right angles to k, in Rashba's pattern. Their component along any one axis makes up at most 50% of their squared length, with each direction of k weighted by its splitting squared. Rashba's pattern makes up 100% of the spins' squared length, with the same weights.", "The remaining notes are on the crystal's structure and ground state.", "The crystal lies 84 meV per atom above another structure of this formula, a measured one (COD 9006671) in space group Fm-3m."]}, "run_times": {"this_property": ["r²SCAN+SOC single point with band energies (6 atoms, 200 k-points, with a search for the band edges over many further k-points): 13 s on 16 vCPUs (AMD EPYC)."]}}